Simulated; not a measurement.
{"formula": "WAlSi", "space_group": "P3_212", "property": "plasma frequency and Fermi velocity", "method": {"name": "r²SCAN", "program": "The DFT code and BoltzTraP2 26.3.1", "known_error": "In our tests on 28 metals, its plasma frequencies missed the measured ones by 13% in the median and were mostly too high, most of all in the magnets Fe and FeSn, at 1.7 and 2.6 times the measured."}, "notes": ["BoltzTraP2 interpolated the bands from 185 irreducible k-points. The sums over the Fermi surface are at 300 K, without spin–orbit coupling. The plasma frequency is Drude's, unscreened. All electrons are taken to have one mean free path λ, which isn't calculated. Correlations that make electrons heavier are left out."], "structure": {"cell": {"a": 4.727, "c": 6.584}, "sites": [["W", "3a", 0.1601, 0.8399, "2/3"], ["Al", "3a", 0.5, 0.5, "2/3"], ["Si", "3a", 0.8254, 0.1746, "2/3"]], "relaxed_in": "r²SCAN", "starting_structure": "a calculated one, made by putting other elements into a structure from the Materials Project or the Crystallography Open Database and relaxing it with the learned potential PET-OMat"}, "values": {"plasma_frequency_eV": 3.17, "rms_fermi_velocity_1e5_m_per_s": 3.28, "resistivity_times_mean_free_path_1e-16_ohm_m2": 18.0, "lowest_plasma_frequency_eV": 2.58, "highest_plasma_frequency_eV": 4.1, "resistivity_times_mean_free_path_along_best_axis_1e-16_ohm_m2": 12.0, "resistivity_times_mean_free_path_along_worst_axis_1e-16_ohm_m2": 23.9}, "ground_state": {"method": "r²SCAN", "program": "dft", "energy_above_hull_meV_per_atom": 0, "magnetic_order": "none"}, "notes_on_the_results": {"notes": ["The plasma frequency is 2.58 eV in the ab plane and 4.10 along c, with a root mean square of 3.17. On their own k-mesh, these sums have 0.51 states per eV and atom at the Fermi level.", "The resistivity times λ is 23.9 × 10⁻¹⁶ Ω m² in the ab plane and 12.0 along c, with a harmonic mean of 18.0."]}, "run_times": {"this_property": ["r²SCAN single point with band energies, 3 runs (9 atoms, 384 k-points): from 14 s (bands at 185 k-points) to 24 s (bands at 320 k-points) on 4 vCPUs, summing to 57 s.", "BoltzTraP2, band interpolation and Boltzmann transport, 2 runs (9 atoms, 3 bands): 3 s (80 irreducible k-points) and 3 s (185 irreducible k-points) on 4 vCPUs (Intel Xeon).", "Together these used 4.2 vCPU-minutes."]}}